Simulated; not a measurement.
{"series": "Hf0.5Zr0.5O2 with 2n Sc on cation sites and n anion vacancies, in a cell of 32 formula units, as a (111) film at +2% strain", "what_changes": "the number n", "about": "These values are gathered from the members' own records, and the series may have further members that aren't given here. A pair of members is compared in the methods that have both. The methods disagree on it if two put it in opposite orders, each by more than any stated margin, and it's otherwise too close to tell if one is within that margin. Signs are counted likewise. A percentage is null where the mean size is within the margin. Agreement between methods doesn't show that they're right.", "quantities": [{"quantity": "the monoclinic (P2₁/c) phase's energy over that of the polar phase in the film's named orientation, in meV per formula unit"}, {"quantity": "the tetragonal (P4₂/nmc) phase's energy over that of the polar phase in the film's named orientation, in meV per formula unit"}, {"quantity": "the best-oriented polar phase's energy over that of the polar phase in the film's named orientation, in meV per formula unit"}, {"quantity": "the polar phase's gap, in eV", "methods_and_checks": ["DFT, from structures that the learned potential PET-MAD proposed. Each semilocal functional has its own relaxations, and any other method is a single point on those of r²SCAN+rVV10. A film is a bulk cell, strained from its own composition's stress-free polar phase. The gap counts a defect's level. The nearest checks against measurements follow. The HSE06 gap, against a film of Hf0.5Zr0.5O2: 6% too high on 1 value (mark 10%). This met our marks."], "agreement": {"margin": 0.03, "all methods": {"on_each_pair's_order": {"agree": 3, "disagree": 0}}}}, {"quantity": "the barrier to uniform reversal by the tetragonal structure, in meV per formula unit"}, {"quantity": "the barrier to uniform reversal across the cation planes, in meV per formula unit"}, {"quantity": "the barrier on the lowest free path found, in meV per formula unit"}, {"quantity": "the polarisation that reverses by the tetragonal structure, in μC/cm²", "methods_and_checks": ["DFT, from structures that the learned potential PET-MAD proposed. Each semilocal functional has its own relaxations, and any other method is a single point on those of r²SCAN+rVV10. A film is a bulk cell, strained from its own composition's stress-free polar phase. The nearest checks against measurements follow, for r²SCAN+rVV10. The polarisation by the tetragonal route, against spontaneous ones inferred from Y-doped HfO2 films: 12% off on 3 values (mark 20%). This met our marks. That polarisation, against √3 times the remanent one of (111) HfO2 films with Ce, Y or Zr: 2.1 times as large on 5 values (mark 20%); the changes are 46% off; 2 of 2 go the right way. This missed our marks. A remanent value counts only the part of a film that is polar and switches."]}, {"quantity": "the polarisation that reverses across the cation planes, in μC/cm²", "methods_and_checks": ["DFT, from structures that the learned potential PET-MAD proposed. Each semilocal functional has its own relaxations, and any other method is a single point on those of r²SCAN+rVV10. A film is a bulk cell, strained from its own composition's stress-free polar phase. The nearest checks against measurements follow, for r²SCAN+rVV10. The polarisation by the tetragonal route, against spontaneous ones inferred from Y-doped HfO2 films: 12% off on 3 values (mark 20%). This met our marks. That polarisation, against √3 times the remanent one of (111) HfO2 films with Ce, Y or Zr: 2.1 times as large on 5 values (mark 20%); the changes are 46% off; 2 of 2 go the right way. This missed our marks. A remanent value counts only the part of a film that is polar and switches."]}]}